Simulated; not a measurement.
{"material": "amorphous SiO₂/largely crystalline HfO₂ with an oxide layer of 75% Ti and 25% In", "family": "dipole layers between amorphous silica and largely crystalline hafnia", "design": {"dopant": "In", "codopant": "Ti", "share": 75}, "added_cations_1e14_per_cm2": {"In": 1.81, "Ti": 5.44}, "method": "Learned potentials made this structure. NEP89 quenched the two films, and PET-MAD relaxed them, and then, with every mass set to 25 u, melted the middle of the stack at 5000 K, held it at 3200 K for 4.5 ps, cooled it to 1400 K in 9 ps and then to 100 K, and relaxed it. r²SCAN at 500 eV (PAW, Γ point, dipole correction) then relaxed it for up to 12 steps, towards 0.12 eV/Å. Atoms tagged 0 stayed where the potentials put them, and those tagged 2 moved as one body. The undoped stacks' and crystalline oxides' values were calculated beforehand in the DFT code, with the same PAW files. A threshold shift is the vacuum step of a blank, which is the same stack with a layer of HfO₂, less this stack's.", "check_against_measurements": "This method missed its check: for six elements, differences between mean shifts were 0.32 V off, where 0.25 was allowed and predicting no change gives 0.44. That supports a large change's direction, and not its size. The other quantities are unchecked. No measured shift was compared for In. Measured with Ti alone, in other stacks: about +0.25 V for 1 nm of its oxide (Maeng et al., Applied Physics Letters 96, 082905, 2010).", "limits": "There is no silicon channel, gate metal or fixed charge, and the layer was put at the interface by hand. The potentials have no explicit long-range electrostatics. PET-MAD's energies favour large dipoles more than r²SCAN's do, so it probably exaggerates differences between layers. The slab's free faces can set its gap. The melt's height is fixed by an assumed volume for each oxide, which the added thickness mostly repeats.", "note": "This is one small glass. Its step scatters from glass to glass by 0.6 to 1.2 V, depending on the layer, so only the mean of many is a prediction. A state's shares are as the DFT code divides it among the atoms, and another division would give other shares.", "zero_of_the_shifts": "The blank only adds HfO₂ to HfO₂, which should shift nothing, yet its vacuum step lies 0.26 ± 0.05 V from that of the stack with no layer, for an unknown cause. So the zero of these shifts is unsure by about that much, and those from the blank were mostly more negative than the measured ones. This layer's mean shift is negative from the blank and positive from the stack with no layer, so the calculation doesn't show which way it moves a threshold.", "threshold_shift_of_all_cells_V": {"mean": -0.133, "standard_error": 0.06, "cells": 127, "mean_from_the_stack_with_no_layer": 0.128}, "r2SCAN": {"vacuum_step_hafnia_less_silica_eV": -1.972, "slab_gap_eV": 3.207, "highest_filled_state_shares": {"O": 0.95, "Si": 0.0, "Hf": 0.05, "Ti": 0.0, "In": 0.0}, "lowest_empty_state_shares": {"O": 0.19, "Si": 0.0, "Hf": 0.04, "Ti": 0.76, "In": 0.0}, "threshold_shift_V": 0.742, "largest_force_left_eV_per_angstrom": 0.105, "dopants": {"In": {"effective_coordination_number": 4.62, "oxygen_bond_angstrom": 2.107, "share_of_its_oxygens_on_Si": 0.22, "share_of_its_oxygens_on_Hf": 0.78}, "Ti": {"effective_coordination_number": 4.16, "oxygen_bond_angstrom": 1.85, "share_of_its_oxygens_on_Si": 0.27, "share_of_its_oxygens_on_Hf": 0.59}}, "Si_O_Si_bridges": 44, "oxygens_on_one_Si": 8, "O_O_bonds": 0}, "structure_from_the_learned_potentials": {"cell_angstrom": [10.5, 10.5, 29.0], "elements": "O Si O O Si Si O O O O O Si O Si O Si O O Si O O O O Si Si O Si O Si O Si O O O Si Si O O Si O O O Si O Si O Si Si Si O O O Si Si O O O Si O O O O O O O Si O O O O O O O O O Hf Hf O O O O O O O O Hf O O O O O O O Hf O O O O O O Hf Hf O O O O Hf O Hf Hf O O O Hf Hf O O O O Hf O O O Hf O Hf O O O Hf Hf Hf O Hf O Hf O Hf Hf Hf Hf O O Hf Ti Ti O O In O O Ti O O O O O Ti In O O Ti O Ti O O O", "tags": "10000011001001100010110110111100101010111001000100110000111000100000101021221112222212211222121221111221111112211112122111212222222222111122111111111111111111111111111", "positions_angstrom": [[8.564, 9.25, 9.59], [5.124, 1.172, 6.234], [5.323, 3.706, 8.572], [8.865, 1.651, 5.937], [7.66, 2.62, 6.456], [10.136, 1.412, 6.907], [5.234, 1.228, 12.729], [3.892, 0.337, 10.443], [8.237, 4.099, 6.203], [4.528, 6.225, 8.578], [0.038, 7.744, 12.653], [8.641, 9.618, 8.063], [7.549, 8.554, 5.212], [4.594, 1.515, 11.274], [3.477, 2.631, 11.575], [0.167, 6.698, 8.598], [8.772, 8.165, 7.362], [3.753, 8.69, 9.039], [2.908, 10.006, 9.453], [9.89, 0.076, 7.785], [10.062, 3.92, 10.167], [3.166, 0.253, 14.6], [0.75, 8.021, 7.802], [9.614, 6.965, 11.578], [0.792, 0.295, 11.275], [2.434, 0.303, 8.097], [7.411, 8.695, 10.581], [8.105, 7.566, 11.502], [3.044, 4.184, 11.551], [3.336, 4.586, 10.017], [5.025, 7.752, 8.622], [9.002, 6.321, 5.393], [5.882, 1.952, 10.341], [10.246, 2.674, 7.935], [1.58, 0.349, 14.298], [6.013, 2.256, 8.768], [0.738, 1.569, 10.243], [3.163, 4.462, 7.174], [10.006, 2.423, 9.594], [1.497, 4.496, 11.875], [7.159, 10.086, 11.394], [3.552, 1.296, 5.853], [1.809, 5.321, 6.872], [9.776, 10.412, 11.744], [9.44, 5.14, 6.422], [1.423, 5.681, 8.425], [2.34, 0.419, 6.488], [10.416, 4.158, 11.745], [8.935, 7.883, 5.753], [7.305, 10.165, 7.339], [1.597, 9.685, 10.38], [10.045, 2.864, 12.569], [4.047, 4.688, 8.566], [1.264, 8.144, 6.252], [5.156, 1.198, 7.872], [0.493, 4.634, 6.152], [6.167, 8.068, 9.762], [8.368, 0.712, 11.541], [7.921, 1.43, 12.963], [9.471, 5.82, 7.899], [0.996, 1.225, 6.082], [10.416, 8.448, 5.349], [9.532, 5.457, 12.149], [2.024, 6.709, 6.006], [6.22, 2.295, 5.744], [6.49, 9.203, 6.291], [7.465, 2.416, 8.06], [5.609, 8.139, 7.146], [10.308, 7.036, 10.116], [2.268, 9.375, 5.965], [8.66, 1.66, 10.226], [5.518, 10.246, 5.556], [4.446, 5.056, 23.738], [0.508, 4.981, 20.145], [6.931, 10.305, 21.97], [8.406, 3.305, 23.357], [7.846, 6.817, 19.794], [5.855, 8.504, 20.23], [5.807, 0.081, 15.119], [1.681, 3.302, 21.972], [4.448, 8.554, 23.735], [6.928, 3.306, 21.975], [9.653, 3.314, 21.77], [4.449, 1.555, 23.735], [8.004, 1.402, 15.591], [5.816, 5.056, 22.265], [4.406, 10.307, 21.778], [2.486, 10.313, 17.083], [8.538, 8.587, 19.986], [1.681, 6.802, 21.974], [2.006, 1.55, 23.785], [9.701, 1.557, 23.724], [7.292, 5.64, 15.849], [0.567, 5.052, 22.257], [2.516, 4.021, 15.391], [7.26, 8.556, 23.786], [2.005, 5.05, 23.787], [0.308, 1.42, 20.112], [10.062, 10.199, 18.164], [5.564, 1.816, 20.106], [10.002, 3.262, 19.655], [0.57, 8.551, 22.254], [4.402, 6.807, 21.779], [5.738, 5.188, 20.175], [9.203, 6.657, 18.232], [4.566, 8.334, 16.046], [7.038, 0.139, 16.766], [2.198, 6.711, 14.455], [9.137, 5.121, 16.696], [0.571, 1.551, 22.254], [7.261, 1.554, 23.785], [5.864, 3.015, 15.064], [7.135, 10.488, 18.788], [8.947, 0.055, 19.771], [3.631, 2.842, 19.446], [2.006, 8.553, 23.785], [2.946, 5.979, 19.174], [6.93, 6.805, 21.975], [1.683, 10.303, 21.969], [1.089, 6.618, 19.023], [7.623, 8.74, 16.464], [6.191, 6.872, 18.297], [9.699, 5.057, 23.731], [6.82, 3.478, 19.39], [9.701, 8.554, 23.726], [8.407, 6.803, 23.358], [4.401, 3.31, 21.78], [9.653, 6.806, 21.77], [7.259, 5.055, 23.788], [3.151, 3.301, 23.364], [8.407, 10.304, 23.355], [5.818, 1.554, 22.263], [9.656, 10.306, 21.77], [3.153, 10.301, 23.361], [2.125, 3.175, 18.236], [6.165, 7.257, 16.372], [7.44, 3.864, 17.476], [4.535, 6.971, 19.649], [3.153, 6.801, 23.364], [5.819, 8.556, 22.263], [5.05, 10.324, 19.496], [8.318, 4.77, 19.865], [0.886, 8.428, 20.139], [1.721, 9.844, 18.838], [3.933, 10.064, 16.087], [1.208, 3.774, 16.712], [5.021, 3.471, 18.088], [8.287, 2.092, 19.687], [9.735, 8.44, 17.058], [1.545, 0.542, 12.677], [3.201, 0.931, 19.486], [3.345, 5.336, 14.543], [9.837, 7.018, 15.511], [0.858, 9.404, 14.729], [4.803, 5.618, 15.805], [9.972, 3.423, 17.699], [0.815, 1.509, 15.12], [6.367, 1.456, 14.091], [9.544, 2.284, 14.429], [3.816, 4.929, 12.801], [0.864, 5.452, 17.243], [0.631, 7.648, 14.346], [5.083, 0.278, 17.49], [5.916, 4.16, 16.403], [1.208, 8.137, 17.677], [3.576, 8.807, 19.216], [10.101, 4.101, 15.326]]}, "structure_after_r2SCAN": {"cell_angstrom": [10.5, 10.5, 29.0], "elements": "O Si O O Si Si O O O O O Si O Si O Si O O Si O O O O Si Si O Si O Si O Si O O O Si Si O O Si O O O Si O Si O Si Si Si O O O Si Si O O O Si O O O O O O O Si O O O O O O O O O Hf Hf O O O O O O O O Hf O O O O O O O Hf O O O O O O Hf Hf O O O O Hf O Hf Hf O O O Hf Hf O O O O Hf O O O Hf O Hf O O O Hf Hf Hf O Hf O Hf O Hf Hf Hf Hf O O Hf Ti Ti O O In O O Ti O O O O O Ti In O O Ti O Ti O O O", "tags": "10000011001001100010110110111100101010111001000100110000111000100000101021221112222212211222121221111221111112211112122111212222222222111122111111111111111111111111111", "positions_angstrom": [[8.568, 9.228, 9.585], [5.124, 1.172, 6.234], [5.323, 3.706, 8.572], [8.865, 1.651, 5.937], [7.66, 2.62, 6.456], [10.136, 1.412, 6.907], [5.253, 1.229, 12.687], [3.875, 0.328, 10.441], [8.237, 4.099, 6.203], [4.528, 6.225, 8.578], [0.136, 7.725, 12.572], [8.641, 9.618, 8.063], [7.549, 8.554, 5.212], [4.586, 1.511, 11.249], [3.46, 2.614, 11.557], [0.167, 6.698, 8.598], [8.772, 8.165, 7.362], [3.753, 8.69, 9.039], [2.907, 9.997, 9.439], [9.89, 0.076, 7.785], [10.163, 3.91, 10.166], [3.366, 0.036, 14.385], [0.75, 8.021, 7.802], [9.636, 6.94, 11.573], [0.818, 0.252, 11.236], [2.434, 0.303, 8.097], [7.423, 8.668, 10.578], [8.126, 7.559, 11.531], [3.085, 4.18, 11.523], [3.3, 4.563, 9.982], [5.025, 7.752, 8.622], [9.002, 6.321, 5.393], [5.883, 1.94, 10.334], [10.246, 2.674, 7.935], [1.766, 0.248, 14.233], [6.013, 2.256, 8.768], [0.782, 1.533, 10.218], [3.163, 4.462, 7.174], [10.066, 2.417, 9.585], [1.566, 4.547, 11.927], [7.181, 10.07, 11.375], [3.552, 1.296, 5.853], [1.809, 5.321, 6.872], [9.802, 10.374, 11.699], [9.44, 5.14, 6.422], [1.423, 5.681, 8.425], [2.34, 0.419, 6.488], [10.499, 4.158, 11.743], [8.935, 7.883, 5.753], [7.305, 10.165, 7.339], [1.599, 9.632, 10.344], [10.159, 2.823, 12.51], [4.047, 4.688, 8.566], [1.264, 8.144, 6.252], [5.156, 1.198, 7.872], [0.493, 4.634, 6.152], [6.171, 8.041, 9.773], [8.411, 0.684, 11.462], [8.002, 1.472, 12.836], [9.471, 5.82, 7.899], [0.996, 1.225, 6.082], [10.416, 8.448, 5.349], [9.568, 5.431, 12.146], [2.024, 6.709, 6.006], [6.22, 2.295, 5.744], [6.49, 9.203, 6.291], [7.465, 2.416, 8.06], [5.609, 8.139, 7.146], [10.288, 7.022, 10.104], [2.268, 9.375, 5.965], [8.708, 1.646, 10.168], [5.518, 10.246, 5.556], [4.85, 5.03, 23.491], [0.902, 4.953, 19.91], [7.335, 10.279, 21.724], [8.81, 3.28, 23.11], [8.196, 6.778, 19.54], [6.252, 8.455, 19.983], [6.081, -0.003, 14.919], [2.085, 3.276, 21.725], [4.852, 8.528, 23.488], [7.332, 3.28, 21.728], [10.057, 3.288, 21.523], [4.853, 1.529, 23.488], [8.246, 1.405, 15.46], [6.22, 5.03, 22.018], [4.81, 10.281, 21.531], [2.825, 10.314, 16.891], [8.912, 8.546, 19.755], [2.085, 6.776, 21.727], [2.41, 1.524, 23.538], [10.105, 1.532, 23.477], [7.62, 5.586, 15.615], [0.971, 5.027, 22.01], [2.859, 3.96, 15.219], [7.664, 8.531, 23.539], [2.409, 5.024, 23.54], [0.718, 1.367, 19.869], [10.425, 10.181, 17.946], [5.948, 1.783, 19.869], [10.423, 3.223, 19.412], [0.974, 8.525, 22.007], [4.806, 6.782, 21.532], [6.172, 5.2, 19.932], [9.574, 6.638, 18.008], [4.873, 8.26, 15.898], [7.342, 0.066, 16.546], [2.472, 6.706, 14.31], [9.458, 5.085, 16.49], [0.975, 1.526, 22.007], [7.665, 1.528, 23.538], [6.053, 2.987, 14.926], [7.494, 10.448, 18.558], [9.309, 0.01, 19.54], [3.982, 2.808, 19.245], [2.41, 8.528, 23.538], [3.325, 5.97, 18.949], [7.334, 6.779, 21.728], [2.087, 10.277, 21.722], [1.466, 6.597, 18.78], [7.984, 8.692, 16.203], [6.559, 6.844, 18.017], [10.103, 5.032, 23.484], [7.219, 3.44, 19.167], [10.105, 8.528, 23.479], [8.811, 6.778, 23.111], [4.805, 3.285, 21.533], [10.058, 6.78, 21.522], [7.663, 5.029, 23.541], [3.555, 3.275, 23.117], [8.811, 10.278, 23.108], [6.222, 1.529, 22.016], [10.061, 10.28, 21.522], [3.557, 10.276, 23.114], [2.426, 3.147, 18.101], [6.525, 7.222, 16.093], [7.77, 3.855, 17.266], [4.923, 6.948, 19.391], [3.557, 6.775, 23.117], [6.223, 8.53, 22.016], [5.428, 10.289, 19.268], [8.726, 4.732, 19.619], [1.271, 8.405, 19.914], [2.099, 9.845, 18.645], [4.248, 9.975, 15.879], [1.537, 3.729, 16.52], [5.355, 3.464, 17.902], [8.684, 2.06, 19.46], [10.098, 8.436, 16.837], [1.585, 0.473, 12.631], [3.57, 0.901, 19.279], [3.627, 5.331, 14.407], [10.14, 6.915, 15.352], [0.981, 9.344, 14.692], [5.127, 5.603, 15.593], [10.29, 3.377, 17.466], [1.094, 1.457, 15.071], [6.501, 1.451, 13.93], [9.808, 2.238, 14.385], [4.0, 4.933, 12.657], [1.23, 5.403, 17.041], [0.875, 7.581, 14.202], [5.409, 0.236, 17.278], [6.209, 4.153, 16.229], [1.575, 8.11, 17.454], [3.958, 8.787, 18.992], [10.465, 4.094, 15.128]]}, "run_times": ["melt and quench of 2 cells with the learned potential PET-MAD, 64 runs (167 atoms): 2,274 to 6,223 s each on 4 vCPUs (AMD EPYC, Intel Xeon).", "r²SCAN relaxation, 128 runs (167 atoms): 106 to 886 s each on 16 vCPUs (AMD EPYC, Intel Xeon).", "HSE06 single point, 4 runs (167 atoms): 436 to 831 s each on 16 vCPUs (AMD EPYC, Intel Xeon)."]}